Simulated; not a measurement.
{"formula": "Ir2Si", "space_group": "Pnma", "property": "surface energy and work function", "of": {"face": "(1 0 1)", "termination": "Si, with Ir at 0.31 Å beneath it as cut"}, "method": {"name": "r²SCAN on a slab", "program": "dft", "known_error": "In our r²SCAN tests, work functions were 0.2 eV too low on average and up to 0.7 (37 faces of 16 crystals), and five elements' mean surface energies within 21% of measurement; compounds' are untested."}, "notes": ["The surface stress is rough: in our test on one face of a metal, it went from 0.8 to 1.9 N/m with the mesh and the thickness.", "The cut breaks 32.3 Ir–Si (2.45 to 2.89 Å) and 21.6 Ir–Ir (2.75 to 2.84 Å) bonds per nm², for the two new faces together.", "The slab is bare and stoichiometric. A learned potential (PET-OMat) chose its cut and starting positions, from which r²SCAN relaxed it. A reconstruction may have been missed, and no other thickness was tried.", "The values leave out spin–orbit coupling.", "The remaining notes are on the crystal's structure and ground state.", "A real form can lie above another if it is made at high pressure or temperature. DFT can also misrank two forms, as r²SCAN puts rutile above anatase, and hcp Co above bcc."], "caution": "The crystal's structure or ground state is in some doubt; see the notes after the results.", "structure": {"cell": {"a": 5.281, "b": 3.985, "c": 7.669}, "sites": [["Ir", "4c", 0.0232, 0.25, 0.2], ["Ir", "4c", 0.1603, 0.25, 0.574], ["Si", "4c", 0.2064, 0.25, 0.8989]], "relaxed_in": "r²SCAN", "starting_structure": "a calculated one from the Materials Project", "slab": {"atoms": 36, "thickness_A": 13.0, "surface_cell": {"a": 3.99, "b": 9.31, "gamma": 90.0}}}, "values": {"surface_energy_J_per_m2": 2.49, "work_function_eV": 5.14, "tensile_surface_stress_averaged_over_directions_N_per_m": 3.7, "outer_atoms_move_out_from_slab_middle_A": {"Si": -0.2}}, "ground_state": {"method": "r²SCAN", "program": "dft", "energy_above_hull_meV_per_atom": 75, "magnetic_order": "none"}, "notes_on_the_results": {"notes": ["Another cut of this face gives 2.51 J/m².", "The remaining notes are on the crystal's structure and ground state.", "Another structure of this formula, one from Alexandria in space group Fm-3m, lies 43 meV per atom below the crystal."]}, "run_times": {"this_property": ["The learned potential PET-OMat, first guess at the structure, which DFT may not use (12 atoms): 11 s on 4 vCPUs (Intel Xeon).", "The learned potential PET-OMat, screening and relaxations of candidate slabs, 4 runs (at most 112 atoms): from 36 s (1 face) to 3.5 min (14 faces) on 16 vCPUs, summing to 5.6 min.", "r²SCAN relaxation in a fixed cell, 5 runs (cell with vacuum): from 2.4 min (24 atoms, 70 k-points, 5 steps) to 5.6 min (36 atoms, 40 k-points, 7 steps) on 16 vCPUs, summing to 21 min.", "r²SCAN single point, 8 runs: from 12 s (12 atoms, 1,386 k-points) to 1.9 min (36 atoms, 84 k-points, cell with vacuum) on 16 vCPUs, summing to 6.4 min.", "Together these used 8.8 vCPU-hours.", "These runs were for 5 cuts of its faces together."]}}